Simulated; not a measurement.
{"formula": "RbAuI3", "space_group": "C2/m", "property": "an insulator's quasiparticle gap, as photoemission measures it", "method": {"name": "G₀W₀, starting from the crystal as relaxed in r²SCAN+rVV10", "program": "dft", "settings": {"start": "HSE06"}, "as_run": ["G₀W₀ from HSE06, by the DFT code, on the structure that r²SCAN+rVV10 relaxed in the DFT code, with the screening's full dependence on frequency and without spin–orbit coupling or phonons."], "by_quantity": ["band gap, least direct gap: G₀W₀ from HSE06"], "in_general": "One step of many-body perturbation theory corrects a starting functional's band edges for screened exchange and correlation. Excitons, phonons and spin–orbit coupling, which usually lower absorption edges, are left out. Started from r²SCAN it averaged 0.1 eV above 24 simple solids' measured gaps, and started from HSE06 0.3, scattering by 0.2. From r²SCAN, shallow filled d levels left gaps too narrow, by 1.4 eV in CuCl and 0.5 in ZnO, probably partly because our basis is incomplete. The DFT code calculates the quasiparticle levels. Our own scripts extrapolate them in plane waves and k-points, interpolate the corrections onto the crystal's denser bands, and for heavy atoms may estimate spin–orbit coupling from its effect in r²SCAN."}, "notes": ["G₀W₀ from HSE06, by the DFT code, on the structure that r²SCAN+rVV10 relaxed in the DFT code, with the screening's full dependence on frequency and without spin–orbit coupling or phonons."], "caution": "Some of these results are doubtful; see the notes after them.", "structure": {"cell": {"a": 13.411, "b": 7.923, "c": 8.559, "beta": 119.11}, "sites": [["Rb", "4i", 0.2265, 0, 0.7223], ["Au", "2a", 0, 0, 0], ["Au", "2d", 0, 0.5, 0.5], ["I", "4i", 0.2221, 0, 0.1485], ["I", "8j", 0.0355, 0.2625, 0.3094]], "relaxed_in": "r²SCAN+rVV10", "starting_structure": "a measured one from the Crystallography Open Database"}, "values": {"band_gap_by_G₀W₀_from_HSE06_in_eV": 1.23, "least_direct_gap_by_G₀W₀_from_HSE06_in_eV": 1.29, "excess_of_the_least_direct_gap_over_the_band_gap_by_G₀W₀_from_HSE06_in_eV": 0.06}, "notes_on_the_results": {"notes": ["Band gap by G₀W₀: 1.23 eV, indirect, from a point near k = (0.57, 0, −0.46) to the zone-boundary point k = (0.5, 0.5, 0). The least direct gap is 1.29 eV, at a point near k = (0.01, 0.48, 0). In r²SCAN+rVV10 the conduction-band bottom is at a point near k = (0, 0.5, 0), where G₀W₀'s band is too near its own bottom to tell which is lower. Here k is in the reciprocal axes of the conventional cell.", "In HSE06, G₀W₀'s two edge states lie 0.87 eV apart. With bare exact exchange in place of HSE06's exchange and correlation they would lie 4.7 eV apart, so screening takes back 3.4 eV. The quasiparticles' weights Z are 0.74 at the top and 0.74 at the bottom.", "Convergence: 32 k-points, with the screening and the empty bands cut off at 100 eV, give an unconverged 1.28 eV. Extrapolating the mesh, from 16 and 32 points, changes that by +0.02 eV. Extrapolating the basis, by runs with harder PAW files and cutoffs of up to 260 eV on a coarser mesh, from r²SCAN, and by a remainder that is fitted to higher cutoffs in small cells, changes it by −0.08 eV. An edge lies between the mesh's points, where the correction is interpolated. The numerical error is about ±0.14 eV, mostly from carrying the basis's effect from the coarser mesh to the edge states."], "on_the_method": {"caveats": ["An edge lies between the mesh's points, where the correction is interpolated. The numerical error is about ±0.14 eV, mostly from carrying the basis's effect from the coarser mesh to the edge states."], "uncertainty_of_the_calculation": {"band gap": "0.14 eV"}}}, "run_times": {"this_calculation": ["G₀W₀@HSE06 quasiparticle energies with their ground state, 2 runs (10 atoms, 981 bands, 100 eV screening cutoff): 64 s (2×2×2 k-mesh) and 2.1 min (16 k-points) on 16 vCPUs.", "G₀W₀@HSE06 quasiparticle energies with their ground state (10 atoms, 32 k-points, 981 bands, 100 eV screening cutoff): 75 s on 60 vCPUs (AMD EPYC).", "G₀W₀@r²SCAN quasiparticle energies with their ground state, 3 runs (10 atoms, 1 k-point): from 15 s (981 bands, 100 eV screening cutoff) to 55 s (1,991 bands, 165 eV screening cutoff) on 4 vCPUs (Intel Xeon), summing to 1.7 min.", "G₀W₀@r²SCAN quasiparticle energies with their ground state (10 atoms, 1 k-point, 3,861 bands, 260 eV screening cutoff): 66 s on 16 vCPUs (AMD EPYC).", "r²SCAN+rVV10 single point with band energies, 2 runs (10 atoms, 60 k-points, bands at 4 k-points): 18 s each on 4 vCPUs (Intel Xeon).", "r²SCAN single point, 2 runs (10 atoms): 11 s (24 k-points) and 30 s (100 k-points) on 4 vCPUs (AMD EPYC).", "r²SCAN single point with band energies, 2 runs (10 atoms, 60 k-points): 12 s (bands at 59 k-points) and 18 s (bands at 118 k-points) on 16 vCPUs (AMD EPYC).", "r²SCAN single point with band energies, 5 runs (10 atoms): from 11 s (48 k-points, bands at 9 k-points) to 30 s (60 k-points, bands at 30 k-points) on 4 vCPUs, summing to 1.7 min.", "r²SCAN+SOC single point with band energies, 2 runs (10 atoms, 48 k-points): 41 s (bands at 9 k-points) and 49 s (with a search for the band edges over many further k-points) on 16 vCPUs (Intel Xeon).", "Together these used 3.2 vCPU-hours."]}}